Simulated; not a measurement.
{"formula": "Ge2ON2", "space_group": "Cmc2_1", "property": "a calculation that gave no result", "of": {"calculation": "the study of a defect in HSE06", "settings": {"put": "Er", "on": "Ge"}}, "method": {"name": "the study of a defect in HSE06, for the crystal as relaxed in r²SCAN", "program": "VASP 6.6.1"}, "notes": ["The remaining notes are on the crystal's structure and ground state.", "The gap in r²SCAN is typically 20 to 30% too narrow, by our tests."], "caution": "The crystal's structure or ground state is in some doubt; see the notes after the results.", "structure": {"cell": {"a": 9.33, "b": 5.775, "c": 5.124}, "sites": [["Ge", "8b", 0.1751, 0.1542, 0], ["O", "4a", 0, 0.2404, 0.0817], ["N", "8b", 0.2083, 0.1283, 0.6508]], "relaxed_in": "r²SCAN", "starting_structure": "a measured one from the Crystallography Open Database"}, "ground_state": {"method": "r²SCAN", "program": "our DFT code", "energy_above_hull_meV_per_atom": 4, "magnetic_order": "none"}, "notes_on_the_results": {"notes": ["Not enough of the hybrid's runs finished soundly to give an energy.", "The remaining notes are on the crystal's structure and ground state.", "Only estimates put some other structures of this formula higher, so one may still be lower. They rest partly on a stored DFT result in VASP's r²SCAN, shifted by a fit to the scale of our DFT code's r²SCAN, and partly on structures that a learned potential relaxed, and DFT didn't."]}, "run_times": {"this_calculation": ["Our DFT code, r²SCAN single point (10 atoms, 72 k-points): 11 s on 4 vCPUs (AMD EPYC).", "Our DFT code, HSE06 single point with band energies (10 atoms, 48 k-points, bands at 2 k-points): 41 s on 16 vCPUs (AMD EPYC).", "Our DFT code, r²SCAN single point with band energies (10 atoms, 180 k-points, bands at 4 k-points): 15 s on 4 vCPUs (AMD EPYC).", "Our DFT code, r²SCAN DFPT Γ-point phonons, permittivity and Born charges with their ground state (10 atoms, 72 k-points, further k-points of its own for the field's response): 11 s on 16 vCPUs (AMD EPYC).", "pydefect, finite-size charge corrections, 16 runs: 2 to 3 s each on 4 vCPUs, summing to 36 s."]}}